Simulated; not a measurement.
{"formula": "CaLaFeCrO6", "space_group": "Pc", "property": "piezoelectric response", "method": {"name": "r²SCAN+U (U = 2.5 eV on Fe and 1 eV on Cr), from the Berry phases and stresses of strained cells, the Born charges and the vibrations at Γ, at 0 K, with those charges from Berry phases, and with the electronic permittivity in HSE06, in its magnetic order", "program": "dft", "known_error": "In our tests of r²SCAN on three crystals like wurtzite, d₃₃ was 2 to 20% from the measured one, and a soft crystal's coefficients, or those whose electrons' and atoms' parts largely cancel, can be much further off; none of those tests was on a magnet."}, "notes": ["Perturbation theory here doesn't take r²SCAN with spin, so the electronic permittivity, on which k² and g rest in part, is HSE06's. In our tests HSE06's electronic permittivity was 5% below the measured one in MnO, and 7 to 25% below PBEsol+U's in four oxides.", "The coefficients are the independent ones of one domain, in Voigt's notation, with x along a and y in the plane of a and b. e is for a held strain, and d for a free crystal. Both change sign in the inverted crystal.", "The remaining notes are on the crystal's structure and ground state.", "In our tests on oxides, the gap in r²SCAN with a U missed measured ones by 0.5 eV on average, and was about as often too wide as too narrow.", "r²SCAN+U can choose the wrong magnetic order, or give one to a crystal that really has none."], "structure": {"cell": {"a": 5.451, "b": 5.467, "c": 9.368, "beta": 125.39}, "sites": [["Ca", "2a", 0, 0.2116, 0], ["La", "2a", 0.4827, 0.276, 0.4988], ["Fe", "2a", 0.2385, 0.252, 0.7492], ["Cr", "2a", 0.739, 0.249, 0.2488], ["O", "2a", 0.0549, 0.0301, 0.2865], ["O", "2a", 0.4151, 0.4623, 0.2087], ["O", "2a", 0.4957, 0.0224, 0.7173], ["O", "2a", 0.575, 0.2616, 0.0086], ["O", "2a", 0.9188, 0.2358, 0.4933], ["O", "2a", 0.9873, 0.4737, 0.7909]], "relaxed_in": "r²SCAN+U (U = 2.5 eV on Fe and 1 eV on Cr)", "starting_structure": "a calculated one from the Materials Project"}, "values": {"largest_longitudinal_e_C_per_m2": 0.71, "largest_longitudinal_d_pC_per_N": 3.4, "largest_shear_d_pC_per_N": 5.8, "size_of_hydrostatic_d_pC_per_N": 0.9, "largest_longitudinal_g_mV_m_per_N": 8.0, "largest_thickness_coupling_k2_percent": 0.4, "largest_shear_thickness_coupling_k2_percent": 0.6, "largest_clamped_film_e31f_C_per_m2": 0.72, "largest_harvesting_figure_GPa": 1.7, "e_C_per_m2": {"e11": 0.26, "e12": -0.61, "e13": 0.14, "e15": -0.07, "e24": -0.2, "e26": -0.25, "e31": 0.16, "e32": 0.15, "e33": -0.7, "e35": -0.18}, "d_pC_per_N": {"d11": 1.7, "d12": -3.3, "d13": 1.0, "d15": -0.7, "d24": -1.8, "d26": -2.9, "d31": 1.3, "d32": 1.3, "d33": -3.4, "d35": -1.9}, "elastic_constants_GPa": {"C11": 317, "C12": 129, "C13": 131, "C22": 288, "C23": 121, "C33": 309, "C44": 107, "C55": 97.7, "C66": 83.8, "C15": -1.0, "C25": 0.5, "C35": -1.8, "C46": 0.8}}, "ground_state": {"method": "r²SCAN+U", "program": "dft", "energy_above_hull_meV_per_atom": 30, "magnetic_order": "antiferromagnetic"}, "notes_on_the_results": {"notes": ["The longitudinal e is largest in size along (x, y, z) = (0.10, 0.00, 0.99), at −0.71 C/m². Of that, +0.09 comes from the electrons with the atoms held, and −0.80 from the atoms' shifts, to which the vibration at 229 cm⁻¹ (49% Ca, 25% O and 23% Fe, by kinetic energy) gives −0.47.", "A plate's most nearly longitudinal thickness vibration has a coupling k² of up to 0.4%, with the plate's normal along (x, y, z) = (0.13, 0.00, 0.99). Along it, the static permittivity with the cell held is 47.8, and the stiffness against stretching is 309 GPa. A shear thickness vibration's k² is up to 0.6%, with the normal along (x, y, z) = (−0.36, 0.57, 0.74). Its motion is along (x, y, z) = (0.45, −0.60, 0.66), with an e of 0.46 C/m² in size and a stiffness at zero field of 88.7 GPa. The static permittivity along that normal is 46.5.", "In a film that its substrate holds in the plane, the transverse coefficient e₃₁,f, which is the charge on its faces for a stretch in the plane, is up to 0.72 C/m² in size, with the film's normal along (x, y, z) = (−0.99, 0.00, 0.14). With that normal, e₃₁,f is +0.72 C/m² for a stretch along (x, y, z) = (0.00, 1.00, 0.00), against −0.12 for one across that. Of the +0.72, −0.05 comes from the electrons with the atoms held, and +0.77 from the atoms' shifts, to which the vibration at 92 cm⁻¹ (84% La and 11% O, by kinetic energy) gives +0.70. The harvesting figure e₃₁,f²/ε is up to 1.7 GPa, with the normal along (x, y, z) = (−1.00, 0.00, 0.07), where the film's relative permittivity is 35.0.", "In size, the largest longitudinal d is 3.4 pC/N, along (x, y, z) = (0.08, 0.00, 1.00). The largest voltage coefficient g of a plate with electrodes on its faces, which is d over the free crystal's permittivity, both along its normal, is 8.0 mV m/N, along (x, y, z) = (0.13, 0.00, 0.99). The largest shear coefficient of any cut is 5.8 pC/N in size, with the field along (x, y, z) = (−0.85, 0.00, 0.52), and the shear in the plane normal to the field. The hydrostatic coefficient, which is the polarisation that an equal pressure on all sides gives, is 0.9 pC/N in size.", "For comparison, the crystal was relaxed again and calculated wholly in PBEsol, with a U of 2.8 eV on Cr and 3.5 eV on Fe. Its volume there is 1.3% smaller. Its gap on the k-mesh is then 0.71 eV. That gives a largest longitudinal e of 0.60 C/m² and d of 3.5 pC/N. That relaxation, and any run in PBEsol with phonons or Berry phases, count in this record's times, but not in its values."]}, "run_times": {"this_property": ["r²SCAN+U finite-difference Γ-point phonons with their ground state (40 atoms, 60 k-points, spin-polarised): 3.7 h on 16 vCPUs (Intel Xeon).", "r²SCAN+U single point with Berry-phase polarisation, 70 runs (40 atoms, spin-polarised): from 2.7 min (100 k-points) to 16 min (180 k-points) on 16 vCPUs (Intel Xeon), summing to 6.1 h.", "HSE06 single point (40 atoms, 16 k-points, spin-polarised): 42 min on 16 vCPUs (Intel Xeon).", "HSE06 DFPT permittivity and Born charges with their ground state (40 atoms, 16 k-points, further k-points of its own for the field's response, spin-polarised): 30 min on 32 vCPUs (Intel Xeon).", "PBEsol+U single point, 4 runs (40 atoms, spin-polarised): from 29 s (3×3×3 k-mesh) to 2.0 min (128 k-points) on 16 vCPUs (Intel Xeon), summing to 4.5 min.", "PBEsol+U search for the lowest filling of the orbitals (40 atoms, 9 k-points, spin-polarised, light settings): 4.6 min on 16 vCPUs (Intel Xeon).", "PBEsol+U relaxation (40 atoms, 45 k-points, spin-polarised, 7 steps): 2.1 min on 16 vCPUs (Intel Xeon).", "PBEsol+U single point with band energies, 3 runs (40 atoms, 100 k-points, spin-polarised): from 69 s (bands at 20 k-points) to 2.6 min (bands at 108 k-points) on 16 vCPUs (Intel Xeon), summing to 5.9 min.", "PBEsol+U DFPT Γ-point phonons, permittivity and Born charges with their ground state (40 atoms, 100 k-points, further k-points of its own for the field's response, spin-polarised): 46 min on 16 vCPUs (Intel Xeon).", "PBEsol+U single point with Berry-phase polarisation, 9 runs (40 atoms, 180 k-points, spin-polarised): 1.7 to 6.3 min each on 16 vCPUs (Intel Xeon), summing to 30 min.", "Together these used 208 vCPU-hours."]}}